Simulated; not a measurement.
{"formula": "Rb2K3InPb8", "space_group": "R-3m", "property": "refractive index and optical absorption", "method": {"name": "r²SCAN with spin–orbit coupling, by independent particles, with the shift that would give HSE06's gap without the coupling, and without excitons, local fields or phonons", "program": "dft", "known_error": "In our tests it missed 15 measured gaps of compounds of Tl, Pb or Bi by 0.4 eV on average, mostly too low, and eight refractive indices were 4% too high."}, "notes": ["Each transition is smeared by 0.1 eV, which limits how well an onset is placed.", "The remaining notes are on the crystal's structure and ground state.", "The ground state's two gaps alone don't show whether spin–orbit coupling has inverted the bands.", "Without spin–orbit coupling, the gap in r²SCAN of a compound of Pb, Bi or Po can be far wider than the real one, as it is in PbTe and Bi₂Te₃."], "values": {"refractive_index_at_long_wavelengths": 5.47, "electronic_permittivity": 30.0, "refractive_index_at_589_nm": 2.77, "refractive_index_at_589_nm_by_polarisation": {"across c": 2.29, "along c": 3.66}, "birefringence_at_long_wavelengths": 1.551, "birefringence_at_589_nm": 1.372, "abbe_number": null, "onset_of_direct_absorption_at_1_per_μm_eV": 0.42, "onset_above_band_gap_eV": 0.07, "onset_of_direct_absorption_at_10_per_μm_eV": 0.59, "direct_absorption_at_589_nm_per_μm": 53, "efficiency_of_an_ideal_solar_cell_0.5_μm_thick_by_direct_absorption_percent": 7.3}, "structure": {"cell": {"a": 7.018, "c": 38.534}, "sites": [["Rb", "6c", 0, 0, 0.2799], ["K", "3a", 0, 0, 0], ["K", "6c", 0, 0, 0.181], ["In", "3b", 0, 0, 0.5], ["Pb", "6c", 0, 0, 0.3746], ["Pb", "18h", 0.1589, 0.8411, 0.5639]], "relaxed_in": "r²SCAN", "starting_structure": "a calculated one, made by putting other elements into a structure from the Materials Project or the Crystallography Open Database and relaxing it with the learned potential PET-OMat"}, "ground_state": {"method": "r²SCAN", "program": "dft", "energy_above_hull_meV_per_atom": 5, "magnetic_order": "none"}, "notes_on_the_results": {"notes": ["Every transition is moved up by 0.08 eV, which without the coupling would make the least direct gap 0.34 eV, as in HSE06. The coupling widens r²SCAN's least direct gap by 0.08 eV, to 0.34 eV, which the shift makes 0.42 eV. It widens r²SCAN's band gap by 0.13 eV, and the same change turns the 0.22 eV in HSE06 into 0.35 eV.", "Some polarisation reaches 1 per μm at 0.42 eV, and at 0.56 eV all of them do, a spread of 0.14 eV. By axis, it is first reached at 0.42 eV across c and 0.56 eV along c.", "Up to 7 eV, the mean ε₂, smoothed by 0.1 eV, has peaks of 28 at 0.7 eV and 28 at 1.3 eV.", "Light of 589 nm lies above the direct gap, so the index there is the real part of a complex one, which we haven't tested and which can change fast with the wavelength. The mean index doesn't rise from 656 nm to 486, where it is 2.89 and 2.49, so it has no Abbe number.", "Sunlight (AM1.5G) offers 67.7 mA/cm² above the band gap of 0.35 eV, of which a film 500 nm thick on a mirror, with no reflection at its front, absorbs 66.8 by direct transitions. With only the radiative loss of a perfect absorber with that gap, a film's efficiency would be 7.3%.", "Without the coupling, by the same functional and shift, absorption would reach 1 per μm at 0.35 eV, which is 0.13 eV above its band gap of 0.22 eV; the spread between polarisations would be 0.28 eV; at 589 nm the absorption would be 60 per μm and the index 2.39; a film's efficiency would be 2.1%.", "The onsets share the error of HSE06's gap. In our tests on 27 semiconductors to which it gave under 1 eV, HSE06 missed the measured gap by 0.2 eV on average."]}, "run_times": {"this_property": ["r²SCAN single point, 2 runs (14 atoms): 5 s (25 k-points) and 6 s (81 k-points) on 4 vCPUs (AMD EPYC).", "HSE06 single point (14 atoms, 32 k-points): 13 s on 16 vCPUs (AMD EPYC).", "HSE06 single point with band energies (14 atoms, 32 k-points, bands at 5 k-points): 29 s on 16 vCPUs (AMD EPYC).", "r²SCAN+SOC single point with band energies (14 atoms, 32 k-points, with a search for the band edges over many further k-points): 21 s on 16 vCPUs (Intel Xeon).", "r²SCAN+SOC ground state and band symmetries (14 atoms, 4×4×4 k-mesh): 2.1 min on 16 vCPUs (Intel Xeon).", "r²SCAN+SOC single point with independent-particle optics (14 atoms, 49 k-points, 1,323-point k-mesh for the optics, 354 bands): 5.6 min on 16 vCPUs (AMD EPYC).", "r²SCAN single point with independent-particle optics (14 atoms, 49 k-points, 1,323-point k-mesh for the optics, 177 bands): 35 s on 16 vCPUs (AMD EPYC).", "r²SCAN single point with independent-particle optics (14 atoms, 64 k-points, 177 bands, k·p interpolation between the k-points): 38 s on 4 vCPUs (AMD EPYC).", "Together these used 2.5 vCPU-hours."]}}